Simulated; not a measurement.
{"step": "AlH3F* → AlH3* + F*", "face": "IrAl(110)", "about": "Part of a network of reactions for the thermal atomic layer deposition of IrAl on itself. The slab was cut from the crystal at rev-vdW-DF2's lattice (a = 3.006 Å), and is 6.5 Å thick, with its lowest 50% of atoms held and Al and Ir outermost. In rev-vdW-DF2 it had the lowest surface energy, by only 1 to 3%, of 8 endings of 5 low-index faces that aren't polar, each in its smallest cell, at chemical potentials midway between those of the film's equilibria with its two neighbouring solids. In rev-vdW-DF2's tests of this slab with Cl, CO and an adatom, a finer k-mesh than the energies' moved an energy of adsorption by up to 0.04 eV (2.2%), a wider cell (where the site was the same) by 0.02 eV (1.0%), and more held layers by 0.08 eV (4.1%), where the percentages are of those energies' mean size.", "method": "Plane-wave PAW DFT in our DFT code. rev-vdW-DF2 made the structures and vibrations, from starts that learned potentials proposed, and r²SCAN+rVV10, optB88-vdW and RPBE are single points on those structures. optB88-vdW is close kin to rev-vdW-DF2, so their agreement shows little, and RPBE has no dispersion, so it binds large fragments too weakly. A star marks what is adsorbed. Each fragment is alone in its cell on a clean face, where a film that grows is crowded and rough. Energies are electronic, with no zero-point energy unless they say so. The slab is Al32Ir32, with its lowest 32 atoms held, in a cell of 1.02 nm² by 22.5 Å, with a dipole correction. Its k-mesh is 2×2 shifted for structures and 3×3 for energies, which are extrapolated from a Gaussian smearing of 0.2 eV. Each energy had a search for lower electronic states. rev-vdW-DF2's also tested for a magnet, and the other methods have spin only where it found one. Wavenumbers are with the slab held still, so by the reduced mass the stretch of a bond to one of its atoms is too low, by up to about half where that atom is much the lighter. Reactants and products are each at their lowest found, and apart, from runs that aren't among those timed here. Atoms count as bonded within 1.22 times the sum of their covalent radii plus 0.1 Å, and hollows of different stacking aren't told apart.", "search": "The learned potential PET-MAD began 18 scans and 40 guesses with the bonds half made, and refined the lowest, which it also tried at 24 other places. Another learned potential climbed from 32 copies of the lowest tops. DFT tried 1 of the lowest paths, and a lower one may exist. Moves between sites and conformers are taken to be faster than the step. One calculator jumped between all these structures, which is the likely cause of any warning on its trajectory's energy.", "known_errors": ["Against 15 barriers of small molecules on Ru, Rh, Ir and NiAl, derived from measurements (three are those of functionals that match molecular beams, one of them RPBE), the mean absolute error was 0.41 eV (46% of the mean size) in rev-vdW-DF2, 0.50 (55%) in r²SCAN+rVV10, 0.35 (39%) in optB88-vdW and 0.16 (18%) in RPBE. On average rev-vdW-DF2 put the 7 from the gas 0.56 eV (77%) too low, the 5 splittings on the surface 0.29 eV (31%) too low and the 3 recombinations 0.28 eV (22%) too high. In rev-vdW-DF2, 29 differences between them of over 0.2 eV (0.87 on average) were 58% off, and 86% had the right sign. So rev-vdW-DF2 missed our pass mark (0.2 eV and 25%, with differences under 50% off and 85% right in sign). RPBE met it. Trends between faces are barely tested. No measured case had a halogen, a precursor or a large ligand, or was on Mo or a silicide.", "In all 26 whole reactions that were checked against tabulated enthalpies (of metal halides, carbonyls and RuO₄), all four methods put the way from the gaseous precursor to the film too far uphill, by a mean 1.6 to 1.9 eV a molecule (47% to 57% of the mean size). Their spread doesn't show this error, and how it's shared among the steps is unknown.", "A random 162 steps were searched again on PET-MAD alone, about three times as hard and from another seed. In rev-vdW-DF2 its top was over 0.1 eV lower (about 14% of a typical barrier) in 24, and that much higher in 11. Only 10 of the lower ones were converged saddles that lead to the products, and those were at most 0.5 eV lower.", "As a test of the program alone, VASP made r²SCAN+rVV10 single points on the same structures for 1099 steps of smaller fragments without spin. Its barriers differed from our DFT code's by a mean 0.004 eV (0.6% of their mean size), and by at most 0.03."], "outcome": "The top is a saddle that was converged on DFT's forces, with a negative curvature along its mode. DFT relaxations from its two sides gave the structures before and after it. Those could stop at 0.05 eV/Å, so either may be a shelf and no true minimum.", "top_above_the_reactants_eV": {"rev-vdW-DF2": 1.29, "r²SCAN+rVV10": 1.32, "optB88-vdW": 1.33, "RPBE": 1.36, "range": "0.07 eV, 5% of their mean size (0.04 eV without RPBE)"}, "reaction_energy_eV": {"rev-vdW-DF2": 1.18, "r²SCAN+rVV10": 1.31, "optB88-vdW": 1.17, "RPBE": 1.07, "range": "0.24 eV, 20% of their mean size (0.14 eV without RPBE)", "signs": "agree"}, "rates": {"about": "By transition-state theory, at kT/h over the highest in free energy of the top and the two sides, with no tunnelling, diffusion or count of equivalent paths. Where two fragments meet, a constant is per site, and is to be multiplied by both coverages. The adsorbate's atoms vibrate harmonically on a rigid slab, with imaginary modes and those under 50 cm⁻¹ raised to that, which understates the entropy of what is loosely bound.", "°C": [200, 300, 400], "forward": {"rev-vdW-DF2_zero_point_change_to_the_top_eV": -0.04, "rev-vdW-DF2_prefactor_over_the_top_at_300_°C_per_s": "9.3e+12", "log10_rate_constant_per_s": {"rev-vdW-DF2": [-0.4, 2.0, 3.7], "r²SCAN+rVV10": [-0.7, 1.8, 3.5], "optB88-vdW": [-0.8, 1.7, 3.4], "RPBE": [-1.1, 1.4, 3.1], "range": [0.7, 0.6, 0.6], "range_without_RPBE": [0.4, 0.3, 0.3]}}, "backward": {"rev-vdW-DF2_zero_point_change_to_the_top_eV": 0.0, "rev-vdW-DF2_prefactor_over_the_top_at_300_°C_per_s": "1.2e+12", "log10_rate_constant_per_s": {"rev-vdW-DF2": [10.9, 11.1, 11.3], "r²SCAN+rVV10": [12.0, 12.0, 12.0], "optB88-vdW": [10.4, 10.7, 10.9], "RPBE": [9.0, 9.5, 9.9], "range": [3.0, 2.5, 2.1], "range_without_RPBE": [1.6, 1.3, 1.1]}}}, "in_rev-vdW-DF2": {"apart": {"AlH3F*": "Al to 2 Al and 2 Ir; F to 1 Al; H to 1 Ir (×2)", "AlH3*": "Al to 2 Al and 2 Ir; H to 1 Ir (×2)", "F*": "F to 1 Al"}, "along_the_path": {"before": {"eV_against_the_top_on_the_structures_mesh": -1.32, "parting_Al1–F2_Å": 1.81, "bonded": "Al to 2 Al and 2 Ir; F to 1 Al; H to 1 Ir (×2)"}, "top": {"eV_against_the_top_on_the_structures_mesh": 0.0, "parting_Al1–F2_Å": 3.27, "bonded": "Al to 2 Al and 2 Ir; F to 2 Al; H to 1 Ir (×2)"}, "after": {"eV_against_the_top_on_the_structures_mesh": -0.3, "parting_Al1–F2_Å": 3.61, "bonded": "Al to 2 Al and 2 Ir; F to 1 Al; H to 1 Ir (×2)"}}, "at_the_top": {"bonds_to_the_slab_Å": {"Al1–Ir(s)": [2.45, 2.45], "Al1–Al(s)": [2.85, 3.08], "F2–Al(s)": [2.0, 2.08], "H3–Ir(s)": [1.64], "H4–Ir(s)": [1.64]}, "own_bonds_Å": {"Al1–H3": 2.02, "Al1–H5": 1.58}, "bader_charge_e": 0.03, "bader_charges_e": {"Al1": 2.04, "F2": -0.9, "H3": -0.23, "H4": -0.2, "H5": -0.68}, "work_function_eV": {"clean": 5.22, "with_it": 4.94}, "d_band_centre_of_the_bonded_atoms_when_clean_eV": -1.69, "largest_move_of_a_slab_atom_Å": 0.22, "wavenumbers_cm-1": "20i 103 210 216 247 299 342 414 477 524 608 678 1925 1939 1961", "structure_Å": "Al1 0.00 0.00 1.84; F2 1.47 -2.87 1.29; H3 -0.76 -1.83 1.46; H4 1.55 1.36 1.53; H5 -0.04 0.01 3.42; Al(s) -1.66 1.22 -0.12; Al(s) 1.97 -1.38 -0.07; Ir(s) -0.82 -1.26 -0.08; Ir(s) 1.08 1.15 -0.03; Al(s) 0.19 -3.76 0.04"}}, "run_times": ["a search for a fragment's poses with the learned potential PET-MAD (69 atoms): 143 s on 16 vCPUs (AMD EPYC).", "a search for a step's saddles with the learned potential PET-MAD (69 atoms): 769 s on 16 vCPUs (AMD EPYC).", "rev-vdW-DF2 search for a saddle and its ends in our DFT code, with the learned potential PET-MAD choosing the steps (69 atoms): 216 s on 16 vCPUs (AMD EPYC).", "rev-vdW-DF2 relaxation of a slab in our DFT code (64 atoms): 18 s on 16 vCPUs (AMD EPYC).", "rev-vdW-DF2 single point on a slab in our DFT code, with a search for lower electronic states, 3 runs (64 to 69 atoms): 18 to 244 s each on 16 vCPUs (AMD EPYC, Intel Xeon).", "r²SCAN+rVV10 single point on a slab in our DFT code, with a search for lower electronic states, 2 runs (64 to 69 atoms): 67 to 96 s each on 16 vCPUs (AMD EPYC).", "optB88-vdW single point on a slab in our DFT code, with a search for lower electronic states, 2 runs (64 to 69 atoms): 24 to 64 s each on 16 vCPUs (AMD EPYC, Intel Xeon).", "RPBE single point on a slab in our DFT code, with a search for lower electronic states, 2 runs (64 to 69 atoms): 18 to 44 s each on 16 vCPUs (AMD EPYC, Intel Xeon).", "searches for saddles and their ends with a learned potential, and not DFT (69 atoms): 5 s on one shared H100.", "rev-vdW-DF2 force constants of an adsorbate by finite differences in our DFT code (69 atoms): 283 s on 16 vCPUs (AMD EPYC)."]}